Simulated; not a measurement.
{"formula": "LiGaS2", "space_group": "Pna2_1", "property": "the band gap in LAK, TASK, mTASK or HLE17, semilocal stand-ins for a hybrid", "method": {"name": "a meta-GGA made for gaps, starting from the crystal as relaxed in r²SCAN", "program": "VASP 6.6.1", "settings": {"functional": "TASK"}, "run_in": "TASK", "in_general": "Each meta-GGA is self-consistent on the ground state's structure and magnetic order, without spin–orbit coupling. In our tests against measured gaps, mean errors for s–p semiconductors and wide-gap insulators were: TASK +0.1 and −0.5 eV, mTASK +0.4 and +0.5, LAK −0.2 and −2.4, HLE17 −0.3 and −1.7, and r²SCAN −0.6 and −2.5. All were low for oxides with empty d shells, and TASK averaged −0.7 in oxides and fluorides. VASP gives the levels, and our own scripts find the band edges. Any check in GPAW calls Libxc through a wrapper of our own for LAK and HLE17, and makes some of its PAW files afresh."}, "values": {"band_gap_in_TASK_in_eV": 4.61, "excess_of_the_least_direct_gap_over_the_band_gap_in_TASK_in_eV": 0.06}, "structure": {"cell": {"a": 6.532, "b": 7.87, "c": 6.244}, "sites": [["Li", "4a", 0.0854, 0.1224, 0], ["Ga", "4a", 0.0734, 0.626, 0.0037], ["S", "4a", 0.0663, 0.6163, 0.3699], ["S", "4a", 0.0944, 0.1363, 0.3892]], "relaxed_in": "r²SCAN", "starting_structure": "a measured one from the Crystallography Open Database"}, "notes_on_the_results": {"notes": ["Band gap in TASK, by VASP, on the structure that r²SCAN gave: 4.61 eV, indirect, from Γ to a point near k = (0.42, 0, 0). The least direct gap is 4.67 eV, at Γ. Here k is in the reciprocal axes of the conventional cell.", "Band gap in r²SCAN itself, by our DFT code in the ground state: 3.66 eV, direct, at Γ."]}, "run_times": {"this_calculation": ["VASP, TASK ground state and band-edge search (16 atoms, 36 k-points): 5.6 min on 16 vCPUs (AMD EPYC)."]}}